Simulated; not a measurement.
{"formula": "AgIn5S8", "space_group": "F-43m", "property": "point defect", "of": {"defect": "Ag vacancy"}, "method": {"name": "r²SCAN supercell at one k-point, searched from several starting structures in PBEsol, corrected for its size, and set against HSE06's band edges", "program": "VASP 6.6.1, with our DFT code for the band edges and the permittivity, and pydefect 0.10.1 for the correction"}, "notes": ["Charges from +3 to −1 were calculated, in a supercell of 56 atoms whose images lie 10.9 Å apart. There, at one mean-value k-point, away from Γ, VASP relaxed 16 defect structures with PBEsol, and then, with r²SCAN, the best at each charge that the defect held. A relaxation stops, often at its first step in the second functional, once it is predicted to gain under 4 meV more in the first or 8 meV in the second, and that gain is counted. One that runs out of steps may have up to 50 meV left. The size correction (after Kumagai and Oba) uses a static permittivity of 12.8, from our DFT code's perturbation theory with r²SCAN. That functional gives this crystal a direct gap of only 0.51 eV, so the permittivity is a rough one, from a coarse k-mesh that avoids the points of high symmetry.", "The remaining notes are on the crystal's structure and ground state.", "r²SCAN puts Cu's and Ag's filled d levels too high, so such a compound's gap is typically 0.6 to 1.1 eV too narrow, and can close."], "caution": "Some of these results are doubtful; see the notes after them.", "values": {"host_band_gap_eV": 0.95, "stable_charges": [3, -1], "transition_levels": [{"charges": "+3/-1", "above_valence_band_eV": 0.42, "below_conduction_band_eV": 0.53}], "formation_energy_with_fermi_level_at_valence_band_top_eV": {"+3": -0.27, "+2": 0.37, "+1": 0.97, "-1": 1.42}, "formation_energy_with_fermi_level_in_mid_gap_eV": 0.94, "growth_for_these_energies": {"favours_the_defect": "most", "chemical_potentials_from_elements_at_0_K_eV": {"Ag": -0.56}, "in_equilibrium_with": ["elemental S", "solid In₂S₃ from the Materials Project"]}, "opposite_growth": {"chemical_potentials_from_elements_at_0_K_eV": {"Ag": 0.0}, "in_equilibrium_with": ["elemental Ag"], "adds_to_formation_energy_eV": 0.56}}, "structure": {"cell": {"a": 10.882}, "sites": [["Ag", "4a", 0, 0, 0], ["In", "4c", 0.25, 0.25, 0.25], ["In", "16e", 0.6309, 0.6309, 0.6309], ["S", "16e", 0.3839, 0.3839, 0.3839], ["S", "16e", 0.8676, 0.8676, 0.8676]], "relaxed_in": "r²SCAN", "starting_structure": "a calculated one from the Materials Project"}, "ground_state": {"method": "r²SCAN", "program": "our DFT code", "energy_above_hull_meV_per_atom": 0, "magnetic_order": "none"}, "notes_on_the_results": {"notes": ["Aligned by the mean electrostatic potential, HSE06's valence-band top lies 0.45 eV below r²SCAN's, and its conduction-band bottom 0.08 eV above r²SCAN's, whose gap is 0.43 eV with the supercell's settings. Unless it is said below, a deep level stays put while those edges move, so its depth changes by that edge's shift.", "The level (+3/−1) takes more than one electron at once (negative U), and there the charge +2 lies 0.22 eV higher, +1 lies 0.40 eV higher and 0 lies 0.32 eV higher by a hydrogen-like estimate.", "At a charge of −1, its 4 nearest S (at first 2.50 Å away) move about 0.1 Å inwards. At a charge of +3, one S atom nearby moves 3.2 Å, into the empty site, and then has 3 S at 2.28 to 2.36 Å.", "At a charge of +1 it or the atoms near it can rearrange, but the best such structure that was found misses being stable by 0.40 eV where it comes nearest: one S atom nearby moves 1.6 Å towards the site, and then has 1 S at 2.08 Å.", "With the Fermi level less than 0.09 eV above the valence-band top its energy is below zero, so it would form until it had pushed the Fermi level back.", "At a charge of +3 it has in effect become S on Ag's site beside a vacancy of S. No barrier to that change was calculated, so a plain vacancy may persist, with other levels. Only the nearest neighbours are listed, so longer bonds may be left out.", "The remaining notes are on the crystal's structure and ground state.", "Learned potentials relaxed some other structures of this formula and put them higher, and DFT didn't calculate them, so one may still be lower."], "on_the_method": {"known_error": "This sort of defect wasn't checked systematically, but donors' levels deeper than 0.1 eV were 0.4 eV from measured ones on average, and anion vacancies' 0.6 eV; formation energies were 0.5 eV off for Schottky and Frenkel pairs, nearly all in halides, and a like calculation of neutral oxygen vacancies was 0.8 eV off."}}, "run_times": {"this_property": ["Our DFT code, r²SCAN single point (14 atoms, 3×3×3 k-mesh): 5 s on 4 vCPUs (AMD EPYC 9R45).", "Our DFT code, HSE06 single point with band energies (14 atoms, 4×4×4 k-mesh, bands at 1 k-point): 77 s on 16 vCPUs (Intel Xeon).", "Our DFT code, HSE06 single point (14 atoms, 4×4×4 k-mesh): 43 s on 16 vCPUs (Intel Xeon).", "Our DFT code, r²SCAN single point with band energies (14 atoms, 4×4×4 k-mesh, bands at 4 k-points): 20 s on 4 vCPUs (Intel Xeon).", "Our DFT code, r²SCAN DFPT permittivity and Born charges with their ground state (14 atoms, 3×3×3 k-mesh): 5.4 min on 4 vCPUs (Intel Xeon).", "Our DFT code, r²SCAN DFPT Γ-point phonons with their ground state (14 atoms, 3×3×3 k-mesh): 10 min on 16 vCPUs (Intel Xeon).", "pydefect, finite-size charge corrections, 18 runs: 2 to 3 s each on 4 vCPUs (Intel Xeon), summing to 37 s.", "Its runs, timed or not, include those on the perfect crystal, and any on an element, but not those behind its hull of competing phases."]}}